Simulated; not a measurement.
{"formula": "BaB2S3O13", "space_group": "Pnma", "property": "vacancy", "of": {"defect": "B vacancy", "charge": 0}, "method": {"name": "r²SCAN supercell, relaxed in a fixed cell", "program": "dft", "known_error": "In 25 pure metals the vacancy's energy was 0.3 eV from the measured one on average and up to 1.1 eV off, and five vacancies other than O's in compounds with a gap were 0.2 to 1.1 eV too low; no alloy or metallic compound was checked, and of magnetic compounds only two oxides, whose O vacancies were 0.3 and 0.9 eV too high."}, "notes": ["It is in a supercell of 152 atoms that repeats every 8.9 Å.", "In the compound the chemical potential of B is at most its element's, and wherever it is lower, the vacancy costs less by as much.", "Only the neutral defect was calculated, though in a crystal with a gap a charged one may cost less.", "The remaining notes are on the crystal's structure and ground state.", "The gap in r²SCAN is typically 20 to 30% too narrow, by our tests."], "caution": "Some of these results are doubtful; see the notes after them.", "structure": {"cell": {"a": 17.283, "b": 12.519, "c": 4.438}, "sites": [["Ba", "4c", 0.2166, 0.25, 0.0256], ["B", "8d", 0.0816, 0.6502, 0.5624], ["S", "4c", 0.0449, 0.25, 0.6381], ["S", "8d", 0.1497, 0.564, 0.0566], ["O", "4c", 0.0473, 0.25, 0.96], ["O", "4c", 0.1218, 0.25, 0.5081], ["O", "4c", 0.3813, 0.25, 0.0319], ["O", "8d", 0.0013, 0.1526, 0.5199], ["O", "8d", 0.0808, 0.6067, 0.8793], ["O", "8d", 0.1215, 0.5654, 0.3826], ["O", "8d", 0.165, 0.0453, 0.9824], ["O", "8d", 0.2152, 0.6356, 0.0225]], "relaxed_in": "r²SCAN", "starting_structure": "a calculated one from the Materials Project"}, "values": {"formation_energy_with_its_atom_put_in_its_element_eV": 9.62, "the_same_with_no_atom_moved_eV": 11.29, "element_as": "α-rhombohedral B (space group R-3m)", "change_of_net_moment_muB": 1.0}, "ground_state": {"method": "r²SCAN", "program": "dft", "energy_above_hull_meV_per_atom": 0, "magnetic_order": "none"}, "notes_on_the_results": {"notes": ["Relaxing moves the nearest atoms: 4 O by between 0.15 Å inwards and 0.37 Å outwards. That counts only the distance from the site, and the whole move is up to 0.88 Å. The distances that shorten by 0.4 Å or more, to under 3.6 Å, are 1 Ba–O from 3.68 to 2.94 Å, 1 O–O from 2.42 to 1.45 Å, 1 O–S from 2.93 to 2.41 Å, 1 B–O from 2.88 to 2.34 Å, 2 O–O from 3.43 to 2.97 Å, 1 B–O from 4.04 to 3.40 Å and 7 more, which may include new bonds. One further O atom moves by 0.7 Å.", "The crystal's gap in r²SCAN is 7.23 eV, and the vacancy leaves 3.0 electrons in it, about 0.4 eV above the valence band, and 1.0 empty states in it, about 0.6 eV above the valence band, and 2.0 empty states in it, about 5.2 eV above the valence band. Further filled levels lie up to about 0.1 eV above the valence band.", "Many real oxides, nitrides and halides trap a hole on one or two anions beside a cation's vacancy, and a functional without exact exchange tends to spread it. So such a vacancy's empty levels may lie much deeper in the gap, and nothing here shows that it is a shallow acceptor.", "A learned potential (PET-OMat) gave DFT its first guess. It also pushed the atoms around this vacancy to look for other minima, and the lowest that it reached in that way led DFT to the same energy as another starting structure. Eight further starting structures for DFT had a new bond between two of the vacancy's anions, or one anion moved into the empty site. Those gave no clearly lower form. Also relaxed: the same site from a starting structure with an anion in the empty site, 0.25 eV higher (its largest move is O's 0.81 Å, its shortest new contact is O–O at 1.46 Å and its highest filled level lies about 0.6 eV above the valence band); the same site from a starting structure with bonded anions, 0.44 eV higher (its largest move is O's 1.05 Å, its shortest new contact is O–O at 1.46 Å and its highest filled level lies about 0.7 eV above the valence band); the same site from the undistorted crystal, 0.94 eV higher (its largest move is O's 1.02 Å, its shortest new contact is O–O at 1.49 Å and its highest filled level lies about 0.5 eV above the valence band)."]}, "run_times": {"this_property": ["Choice of a supercell: 1 s on 16 vCPUs (AMD EPYC).", "The learned potential PET-OMat, relaxations of a supercell with a vacancy (151 atoms, 1 defect position): 7.8 min on 16 vCPUs (AMD EPYC).", "r²SCAN relaxation in a fixed cell, 23 runs (4 k-points): from 55 s (151 atoms, 9 steps) to 6.1 min (151 atoms, spin-polarised, 14 steps) on 16 vCPUs, summing to 62 min.", "r²SCAN single point, 25 runs: from 11 s (76 atoms, 24 k-points) to 4.9 min (151 atoms, 12 k-points, spin-polarised) on 16 vCPUs, summing to 46 min.", "r²SCAN single point (76 atoms, 8 k-points): 35 s on 4 vCPUs (Intel Xeon).", "Together these used 31 vCPU-hours.", "Its runs, timed or not, include those on the perfect crystal, but not any shared ones behind its element's energy."]}}